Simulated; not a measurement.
{"formula": "La2Co2O5", "space_group": "Pnma", "property": "Bader charges", "method": {"name": "r²SCAN+U (U = 2.3 eV on Co), with Bader's analysis of the density", "program": "our DFT code", "known_error": "In our tests on over 100 crystals, our DFT code's and VASP's mean charges of an element differed by 0.01 e in the median, and by about 0.3 e at most, in perchlorates, where our DFT code's match a calculation with all the electrons."}, "notes": ["Sites are numbered by element in the order of the structure's list, and are given only where an element's atoms differ by 0.05 e or more.", "A Bader charge is not an oxidation state: in a salt it's usually smaller, and in an alloy it also counts how the atoms share the space.", "Our own script averages the atoms' charges, and gives any maximum of the density on a bond between two like atoms of a non-metal or metalloid to those atoms.", "The remaining notes are on the crystal's structure and ground state.", "In our tests on oxides, the gap in r²SCAN with a U missed measured ones by 0.5 eV on average, and was about as often too wide as too narrow.", "r²SCAN+U can choose the wrong magnetic order, or give one to a crystal that really has none."], "structure": {"cell": {"a": 5.523, "b": 15.888, "c": 5.676}, "sites": [["La", "8d", 0.0303, 0.1125, 0.4862], ["Co", "4a", 0, 0, 0], ["Co", "4c", 0.0508, 0.25, 0.9467], ["O", "4c", 0.4071, 0.25, 0.8807], ["O", "8d", 0.0326, 0.6407, 0.9213], ["O", "8d", 0.284, 0.0172, 0.7821]], "relaxed_in": "r²SCAN+U (U = 2.3 eV on Co)", "starting_structure": "a calculated one from the Materials Project"}, "values": {"mean_charges_e": {"La": 2.12, "Co": 1.29, "O": -1.36}, "charges_of_unlike_sites_e": {"Co1": 1.33, "Co2": 1.25}, "mean_basin_volumes_Å3": {"La": 18.5, "Co": 10.3, "O": 13.4}}, "ground_state": {"method": "r²SCAN+U", "program": "our DFT code", "energy_above_hull_meV_per_atom": 24, "magnetic_order": "antiferromagnetic"}, "run_times": {"this_property": ["Our DFT code, r²SCAN+U single point with Bader charges (36 atoms, 100 k-points, spin-polarised): 2.2 min on 16 vCPUs (AMD EPYC)."]}}